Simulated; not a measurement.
{"formula": "In2Te5", "space_group": "I4/m", "property": "lattice thermal conductivity", "of": {"temperature_K": 600}, "method": {"name": "the phonons' Boltzmann equation with three-phonon, four-phonon and isotope scattering, and wave-like tunnelling between branches, on forces from r²SCAN+rVV10", "program": "The DFT code, phono3py 4.13 and FourPhonon 1.3, with our own scripts for the force constants", "known_error": "In our test of r²SCAN near 300 K on 7 crystals with such strongly damped phonons, it was typically a factor of 1.4 from the measured value, and mostly too low."}, "notes": ["The conductivity is a mean over directions, for the perfect lattice as it is at 0 K, whether or not that survives to this temperature.", "The force constants were fitted to the forces in 148 randomly displaced supercells, with Born charges found by perturbation theory with r²SCAN.", "The strongest bonds set the cubic forces' share, which says little of a loosely held atom.", "The carriers' medians are weighted by the heat that each mode carries, and that of the free path needn't be the product of the other two. These medians follow whichever modes still carry the heat, so more scattering can raise them.", "Branches are counted from the lowest at each wavevector.", "The phonons' mesh has 1,782 wavevectors, and a listed mode's share of the heat is that of all its equivalent wavevectors together. The modes nearest Γ also stand for the longer waves that the mesh misses, so their shares, and those of the lowest frequencies, depend on the mesh. The four-phonon rates are sampled at random, so the lifetime and share of a mode that is scattered mostly that way can be far off.", "Tunnelling between branches is in the conductivity, and is left out of the shares of the heat and of the medians.", "An element's sites are numbered in the order in which the structure lists them.", "Wavevectors q are in the reciprocal axes of the conventional cell.", "The values leave out spin–orbit coupling.", "The remaining notes are on the crystal's structure and ground state.", "The gap in r²SCAN+rVV10 is typically 20 to 30% too narrow, by our tests."], "caution": "Some of these results are doubtful; see the notes after them.", "structure": {"cell": {"a": 8.105, "c": 7.352}, "sites": [["In", "4d", 0, 0.5, 0.25], ["Te", "2a", 0, 0, 0], ["Te", "8h", 0.1947, 0.3201, 0]], "relaxed_in": "r²SCAN+rVV10", "starting_structure": "a calculated one from the Alexandria database"}, "values": {"conductivity_W_per_m_K": 1.2, "conductivity_by_axis_W_per_m_K": {"a": 1.1, "b": 1.1, "c": 1.4}, "isotopically_pure_conductivity_W_per_m_K": 1.2, "conductivity_in_100_nm_grains_W_per_m_K": 0.87, "conductivity_by_axis_within_one_100_nm_grain_W_per_m_K": {"a": 0.77, "b": 0.77, "c": 1.1}, "frequency_below_which_heat_is_carried_in_100_nm_grains_cm-1": {"50%": 31, "90%": 70}, "percent_of_heat_by_the_lowest_three_branches_in_100_nm_grains": 73, "lattice_thermal_diffusivity_mm2_per_s": 0.99, "isochoric_heat_capacity_MJ_per_m3_K": 1.19, "heat_carriers": {"median_free_path_nm": 25, "median_speed_km_per_s": 1.4, "median_lifetime_ps": 17, "percent_of_heat_capacity_that_carries_half_the_heat": 1.2}, "frequency_below_which_heat_is_carried_cm-1": {"50%": 27, "90%": 64}, "percent_of_heat_by_frequency_cm-1": {"0 to 10": 10, "10 to 20": 24, "20 to 30": 23, "30 to 40": 21, "40 to 50": 5, "50 to 60": 6, "60 to 70": 4, "70 to 80": 2, "over 80": 5}, "percent_of_heat_by_branch": {"1": 26, "2": 27, "3": 25, "4": 2, "5": 3, "6": 2, "7 to 21": 14}, "modes_that_carry_the_most_heat": [{"branch": 3, "at": "q = (1/9, 0, 1/11)", "equivalent_wavevectors": 8, "frequency_cm-1": 17, "speed_km_per_s": 2.6, "lifetime_ps": 35, "percent_of_heat": 2.7}, {"branch": 2, "at": "q = (1/9, 0, 0)", "equivalent_wavevectors": 4, "frequency_cm-1": 7, "speed_km_per_s": 1.5, "lifetime_ps": 160, "percent_of_heat": 2.5}, {"branch": 3, "at": "q = (1/9, 0, 0)", "equivalent_wavevectors": 4, "frequency_cm-1": 13, "speed_km_per_s": 2.7, "lifetime_ps": 47, "percent_of_heat": 2.3}, {"branch": 2, "at": "q = (1/9, 0, 1/11)", "equivalent_wavevectors": 8, "frequency_cm-1": 12, "speed_km_per_s": 1.8, "lifetime_ps": 60, "percent_of_heat": 2.1}, {"branch": 1, "at": "q = (1/9, 0, 0)", "equivalent_wavevectors": 4, "frequency_cm-1": 7, "speed_km_per_s": 1.8, "lifetime_ps": 99, "percent_of_heat": 2.1}, {"branch": 1, "at": "q = (1/9, 0, 1/11)", "equivalent_wavevectors": 8, "frequency_cm-1": 9, "speed_km_per_s": 1.5, "lifetime_ps": 79, "percent_of_heat": 2.0}, {"branch": 3, "at": "q = (1/9, 0, 2/11)", "equivalent_wavevectors": 8, "frequency_cm-1": 27, "speed_km_per_s": 2.8, "lifetime_ps": 25, "percent_of_heat": 1.6}, {"branch": 3, "at": "q = (0, 0, 1/11)", "equivalent_wavevectors": 2, "frequency_cm-1": 13, "speed_km_per_s": 3.1, "lifetime_ps": 56, "percent_of_heat": 1.6}], "heat_capacity_weighted_anharmonic_linewidth_percent_of_frequency": 4.3, "that_linewidth_without_four_phonon_scattering_percent": 2.6, "cubic_forces_at_classical_thermal_displacements_percent_of_harmonic": 28, "four_phonon_percent_of_heat_carrying_phonons_scattering": 19, "tunnelling_percent_of_conductivity": 6}, "ground_state": {"method": "r²SCAN+rVV10", "program": "dft", "energy_above_hull_meV_per_atom": 0, "magnetic_order": "none"}, "notes_on_the_results": {"notes": ["The conductivity would be 28% higher without four-phonon scattering, and 1% lower in the relaxation-time approximation.", "Our own correction for the longest sound waves, which phono3py's mesh samples poorly, gives 9% of the conductivity.", "The grains' walls are taken to scatter every phonon. The conductivity in grains includes 0.07 W/(m K) of tunnelling, which was calculated again with the walls' scattering added to the modes' widths. The values by axis within one grain include tunnelling.", "Tunnelling isn't calculated again for the mean values without four-phonon scattering and with one isotope of each element, but is held at 0.07 W/(m K).", "By the fitted force constants, the lowest optical mode at Γ is 45 cm⁻¹, with 54% of its kinetic energy on In and 46% on Te (46% on Te2); and the lowest mode of the waves that double the cell, at q = (1/2, 0, 1/2), is 29 cm⁻¹, moving the atoms mostly perpendicular to c, with 80% of its kinetic energy on Te (54% on Te2 and 25% on Te1) and 20% on In. Under 40 cm⁻¹ the fit can be off by tens of cm⁻¹, and can hide a weak instability. A mode can be low because its atoms are heavy, so these shares needn't show which atom is held most loosely.", "At 600 K its phonons are strongly damped. Heat then also shifts their frequencies, which is left out, and can change the value by a third or more.", "A separate calculation of its harmonic spectrum, by frozen waves, found no imaginary mode at its own wavevectors."]}, "run_times": {"this_property": ["Drawing of randomly displaced supercells: 1 s on 4 vCPUs (Intel Xeon).", "r²SCAN+rVV10 single point, 110 runs: from 7 s (28 atoms, 2×2×2 k-mesh) to 25 s (21 atoms, 36 k-points) on 16 vCPUs, summing to 23 min.", "r²SCAN+rVV10 single point, 42 runs: from 21 s (21 atoms, 9 k-points) to 30 s (21 atoms, 12 k-points) on 4 vCPUs (AMD EPYC), summing to 17 min.", "r²SCAN DFPT permittivity and Born charges with their ground state (7 atoms, 96 k-points, 7×7×7 k-mesh for the density and further k-points of its own for the field's response): 46 s on 16 vCPUs (AMD EPYC).", "phono3py and FourPhonon, phonon Boltzmann transport with three-phonon scattering and randomly sampled four-phonon processes, after a fit of force constants to given forces (7 atoms, 1,782 three-phonon q-points): 5.1 min on 16 vCPUs (AMD EPYC).", "Together these used 8.8 vCPU-hours."]}}